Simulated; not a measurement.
{"formula": "Ti6IrPd5", "space_group": "Immm", "property": "Bader charges", "method": {"name": "r²SCAN, with Bader's analysis of the density", "program": "our DFT code", "known_error": "In our tests on over 100 crystals, our DFT code's and VASP's mean charges of an element differed by 0.01 e in the median, and by about 0.3 e at most, in perchlorates, where our DFT code's match a calculation with all the electrons."}, "notes": ["Sites are numbered by element in the order of the structure's list, and are given only where an element's atoms differ by 0.05 e or more.", "A Bader charge is not an oxidation state: in a salt it's usually smaller, and in an alloy it also counts how the atoms share the space.", "Our own script averages the atoms' charges, and gives any maximum of the density on a bond between two like atoms of a non-metal or metalloid to those atoms.", "Electrons between the atoms, as in an electride, count as an atom's unless the density has a maximum there.", "The values leave out spin–orbit coupling.", "The remaining notes are on the crystal's structure and ground state.", "r²SCAN can give a metal moments that are too large, or that the real one lacks, and can choose the wrong order."], "values": {"mean_charges_e": {"Ti": 1.31, "Ir": -1.84, "Pd": -1.21}, "charges_of_unlike_sites_e": {"Pd1": -1.12, "Pd2": -1.2, "Pd3": -1.26}, "mean_basin_volumes_Å3": {"Ti": 10.4, "Ir": 22.7, "Pd": 19.8}}, "structure": {"cell": {"a": 4.051, "b": 7.544, "c": 12.049}, "sites": [["Ti", "4g", 0, 0.2399, 0], ["Ti", "8l", 0, 0.2551, 0.3353], ["Ir", "2b", 0, 0.5, 0.5], ["Pd", "2c", 0.5, 0.5, 0], ["Pd", "4i", 0, 0, 0.1712], ["Pd", "4j", 0.5, 0, 0.3361]], "relaxed_in": "r²SCAN", "starting_structure": "a calculated one from the Alexandria database"}, "ground_state": {"method": "r²SCAN", "program": "our DFT code", "energy_above_hull_meV_per_atom": 26, "magnetic_order": "antiferromagnetic"}, "run_times": {"this_property": ["Our DFT code, r²SCAN single point with Bader charges (24 atoms, 270 k-points, spin-polarised): 1.9 min on 16 vCPUs (Intel Xeon)."]}}